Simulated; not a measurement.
{"step": "CH3CH2CH2CH3* → CH3CH2CH2CH2* + H*", "face": "RuAl(110)", "about": "Part of a network of reactions for the thermal atomic layer deposition of RuAl on itself. The slab was cut from the crystal at rev-vdW-DF2's lattice (a = 2.993 Å), and is 6.3 Å thick, with its lowest 50% of atoms held and Al and Ru outermost. In rev-vdW-DF2 its surface energy is 42% above that of the lowest face that was tried, (100), at chemical potentials midway between those of the film's equilibria with its two neighbouring solids. In rev-vdW-DF2's tests of this slab with Cl, CO and an adatom, a finer k-mesh than the energies' moved an energy of adsorption by up to 0.007 eV (0.4%), a wider cell (where the site was the same) by 0.01 eV (0.6%), and more held layers by 0.05 eV (2.7%), where the percentages are of those energies' mean size. The clean slab has no moment in rev-vdW-DF2, but r²SCAN+rVV10 has a magnetic state that is 1 meV an atom lower, which isn't used.", "method": "Plane-wave PAW DFT in our DFT code. rev-vdW-DF2 made the structures and vibrations, from starts that learned potentials proposed, and r²SCAN+rVV10, optB88-vdW and RPBE are single points on those structures. optB88-vdW is close kin to rev-vdW-DF2, so their agreement shows little, and RPBE has no dispersion, so it binds large fragments too weakly. A star marks what is adsorbed. Each fragment is alone in its cell on a clean face, where a film that grows is crowded and rough. Energies are electronic, with no zero-point energy unless they say so. The slab is Al32Ru32, with its lowest 32 atoms held, in a cell of 1.01 nm² by 25 Å, with a dipole correction. Its k-mesh is 2×2 shifted for structures and 3×3 for energies, which are extrapolated from a Gaussian smearing of 0.2 eV. Each energy had a search for lower electronic states. rev-vdW-DF2's also tested for a magnet, and the other methods have spin only where it found one. Wavenumbers are with the slab held still, so by the reduced mass the stretch of a bond to one of its atoms is too low, by up to about half where that atom is much the lighter. Reactants and products are each at their lowest found, and apart, from runs that aren't among those timed here. Free molecules and solids were relaxed in rev-vdW-DF2 too, in cells and meshes of their own, and each method has one cutoff for them and the slab. Atoms count as bonded within 1.22 times the sum of their covalent radii plus 0.1 Å, and hollows of different stacking aren't told apart.", "search": "The learned potential PET-MAD began 18 scans and 40 guesses with the bonds half made, and refined the lowest, which it also tried at 24 other places. Another learned potential climbed from 32 copies of the lowest tops. DFT tried 4 of the lowest paths, and a lower one may exist. Moves between sites and conformers are taken to be faster than the step. One calculator jumped between all these structures, which is the likely cause of any warning on its trajectory's energy.", "known_errors": ["Against 15 barriers of small molecules on Ru, Rh, Ir and NiAl, derived from measurements (three are those of functionals that match molecular beams, one of them RPBE), the mean absolute error was 0.41 eV (46% of the mean size) in rev-vdW-DF2, 0.50 (55%) in r²SCAN+rVV10, 0.35 (39%) in optB88-vdW and 0.16 (18%) in RPBE. On average rev-vdW-DF2 put the 7 from the gas 0.56 eV (77%) too low, the 5 splittings on the surface 0.29 eV (31%) too low and the 3 recombinations 0.28 eV (22%) too high. In rev-vdW-DF2, 29 differences between them of over 0.2 eV (0.87 on average) were 58% off, and 86% had the right sign. So rev-vdW-DF2 missed our pass mark (0.2 eV and 25%, with differences under 50% off and 85% right in sign). RPBE met it. Trends between faces are barely tested. No measured case had a halogen, a precursor or a large ligand, or was on Mo or a silicide.", "A random 162 steps were searched again on PET-MAD alone, about three times as hard and from another seed. In rev-vdW-DF2 its top was over 0.1 eV lower (about 14% of a typical barrier) in 24, and that much higher in 11. Only 10 of the lower ones were converged saddles that lead to the products, and those were at most 0.5 eV lower.", "As a test of the program alone, VASP made r²SCAN+rVV10 single points on the same structures for 1099 steps of smaller fragments without spin. Its barriers differed from our DFT code's by a mean 0.004 eV (0.6% of their mean size), and by at most 0.03."], "outcome": "The top is a saddle that was converged on DFT's forces, with a negative curvature along its mode. DFT relaxations from its two sides gave the structures before and after it. Those could stop at 0.05 eV/Å, so either may be a shelf and no true minimum.", "top_above_the_reactants_eV": {"rev-vdW-DF2": 0.64, "r²SCAN+rVV10": 0.62, "optB88-vdW": 0.74, "RPBE": 0.81, "range": "0.19 eV, 27% of their mean size (0.12 eV without RPBE)"}, "top_above_the_free_molecule_eV": {"rev-vdW-DF2": -0.01, "r²SCAN+rVV10": -0.12, "optB88-vdW": 0.04, "RPBE": 0.99, "range": "1.11 eV, 383% of their mean size (0.16 eV without RPBE)", "signs": "differ"}, "reaction_energy_eV": {"rev-vdW-DF2": -0.14, "r²SCAN+rVV10": -0.36, "optB88-vdW": 0.07, "RPBE": 0.18, "range": "0.54 eV, 288% of their mean size (0.43 eV without RPBE)", "signs": "differ"}, "rates": {"about": "By transition-state theory, at kT/h over the highest in free energy of the top and the two sides, with no tunnelling, diffusion or count of equivalent paths. Where two fragments meet, a constant is per site, and is to be multiplied by both coverages. The adsorbate's atoms vibrate harmonically on a rigid slab, with imaginary modes and those under 50 cm⁻¹ raised to that, which understates the entropy of what is loosely bound.", "°C": [200, 300, 400], "forward": {"rev-vdW-DF2_zero_point_change_to_the_top_eV": -0.13, "rev-vdW-DF2_prefactor_over_the_top_at_300_°C_per_s": "1.0e+12", "log10_rate_constant_per_s": {"rev-vdW-DF2": [6.6, 7.5, 8.2], "r²SCAN+rVV10": [6.8, 7.7, 8.4], "optB88-vdW": [5.4, 6.6, 7.4], "RPBE": [4.7, 6.0, 7.0], "range": [2.1, 1.7, 1.4], "range_without_RPBE": [1.4, 1.1, 1.0]}}, "backward": {"rev-vdW-DF2_zero_point_change_to_the_top_eV": 0.02, "rev-vdW-DF2_prefactor_over_the_top_at_300_°C_per_s": "2.0e+13", "log10_rate_constant_per_s": {"rev-vdW-DF2": [4.7, 6.3, 7.4], "r²SCAN+rVV10": [2.6, 4.5, 5.9], "optB88-vdW": [5.8, 7.2, 8.2], "RPBE": [6.2, 7.5, 8.4], "range": [3.6, 3.0, 2.5], "range_without_RPBE": [3.2, 2.7, 2.3]}}, "from_the_gas": {"about": "Of an ideal gas that is trapped at every collision, and then either leaves or takes this step, on 15 sites a nm².", "collisions_per_site_and_s_at_10_Pa": [11000.0, 9600.0, 8900.0], "log10_chance_per_collision": {"rev-vdW-DF2": [-2.5, -2.6, -2.7], "r²SCAN+rVV10": [-1.3, -1.7, -1.9], "optB88-vdW": [-3.0, -3.0, -3.0], "RPBE": [-13.1, -11.4, -10.2], "range": [11.8, 9.7, 8.3], "range_without_RPBE": [1.7, 1.3, 1.1]}}}, "in_rev-vdW-DF2": {"apart": {"CH3CH2CH2CH3*": "no bond to the slab", "CH3CH2CH2CH2*": "C to 1 Al and 2 Ru; H to 1 Ru (×2); C to 1 Ru", "H*": "H to 2 Ru"}, "along_the_path": {"before": {"eV_against_the_top_on_the_structures_mesh": -0.64, "parting_C1–H3_Å": 1.13, "bonded": "no bond to the slab"}, "top": {"eV_against_the_top_on_the_structures_mesh": 0.0, "parting_C1–H3_Å": 1.57, "bonded": "C to 1 Ru; H to 1 Ru"}, "after": {"eV_against_the_top_on_the_structures_mesh": -0.31, "parting_C1–H3_Å": 2.34, "bonded": "C to 1 Ru; H to 1 Al and 2 Ru"}}, "at_the_top": {"bonds_to_the_slab_Å": {"C1–Ru(s)": [2.34], "H3–Ru(s)": [1.69]}, "own_bonds_Å": {"C1–C5": 1.52, "C5–C8": 1.52, "C8–C11": 1.52}, "bader_charge_e": -0.2, "bader_charges_e": {"C1": -0.16, "C5": 0.05, "C8": 0.04, "C11": 0.03}, "work_function_eV": {"clean": 4.91, "with_it": 4.32}, "d_band_centre_of_the_bonded_atoms_when_clean_eV": -0.83, "largest_move_of_a_slab_atom_Å": 0.15, "wavenumbers_cm-1": "917i 18i 68 88 124 153 201 253 261 342 414 505 658 711 845 847 969 991 1006 1053 1094 1158 1203 1226 1270 1323 1336 1360 1398 1412 1441 1442 1731 2502 2880 2907 2927 2950 2965 2991 3008 3020", "structure_Å": "C1 0.00 0.00 2.44; H2 -0.89 0.54 2.80; H3 -0.73 -0.67 1.22; H4 0.87 0.66 2.56; C5 0.20 -1.32 3.19; H6 0.40 -1.08 4.25; H7 1.10 -1.83 2.81; C8 -0.98 -2.28 3.14; H9 -1.23 -2.52 2.06; H10 -1.89 -1.79 3.53; C11 -0.73 -3.60 3.84; H12 0.14 -4.12 3.40; H13 -0.51 -3.44 4.91; H14 -1.60 -4.27 3.77; Ru(s) 0.25 0.18 0.12"}}, "notes": ["In RPBE the reactant lies above the free molecule at this structure, so that method's rates here mean little.", "No barrier was sought between the gas and its adsorbed state."], "run_times": ["a search for a fragment's poses with the learned potential PET-MAD (78 atoms): 499 s on 16 vCPUs (Intel Xeon).", "a search for a step's saddles with the learned potential PET-MAD (78 atoms): 820 s on 16 vCPUs (Intel Xeon).", "rev-vdW-DF2 search for a saddle and its ends in our DFT code, with the learned potential PET-MAD choosing the steps, 2 runs (78 atoms): 400 to 527 s each on 16 vCPUs (AMD EPYC, Intel Xeon).", "rev-vdW-DF2 relaxation of a slab in our DFT code (64 atoms): 22 s on 16 vCPUs (AMD EPYC).", "rev-vdW-DF2 single point on a slab in our DFT code, with a search for lower electronic states, 3 runs (64 to 78 atoms): 15 to 615 s each on 16 vCPUs (AMD EPYC, Intel Xeon).", "r²SCAN+rVV10 single point on a slab in our DFT code, with a search for lower electronic states, 2 runs (64 to 78 atoms): 128 to 202 s each on 16 vCPUs (AMD EPYC, Intel Xeon).", "optB88-vdW single point on a slab in our DFT code, with a search for lower electronic states, 2 runs (64 to 78 atoms): 29 to 102 s each on 16 vCPUs (AMD EPYC, Intel Xeon).", "RPBE single point on a slab in our DFT code, with a search for lower electronic states, 2 runs (64 to 78 atoms): 24 to 35 s each on 16 vCPUs (AMD EPYC, Intel Xeon).", "searches for saddles and their ends with a learned potential, and not DFT (78 atoms): 14 s on one shared H100.", "rev-vdW-DF2 force constants of an adsorbate by finite differences in our DFT code, 3 runs (78 atoms): 253 to 699 s each on 16 vCPUs (AMD EPYC, Intel Xeon)."]}